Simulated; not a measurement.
{"material": "5 layers of WS₂, stacked as AbA BcB CbC BcB CbC", "series": ["5 layers of WS₂: the stacking changes"], "method": "Plane-wave PAW DFT in VASP, with static nuclei and a dipole correction, for a free-standing stack. It's relaxed in r²SCAN+rVV10 at 380 eV and 12×12 k-points, and again in each of rev-vdW-DF2, optB86b-vdW and LDA, on that method's own lattice. The lattice is the lone layer's. HSE06-D3(BJ) gives single points on the r²SCAN+rVV10 structures, at 350 eV and 6×6 k-points. Levels are generalised Kohn–Sham ones, on the mesh and the lines of symmetry, or for HSE06 on its mesh and at the main method's edges and valleys. Spin–orbit coupling is left out unless it's named, and starts with spin were tried in r²SCAN+rVV10. Each layer's type of structure is assumed, and it may never have been made in that form. The stacking is chosen, and keeps its threefold symmetry. It needn't be the lowest. The FFT grids are set by hand, so that compared runs share them, and VASP warns wherever one is under its accurate size.", "definitions": "A stacking's letters are its planes' sites from the bottom, with capitals for the anions and a space between layers. Two layers are parallel if the sites run the same way from the first plane of each to its second. The binding energy is against the layers alone on the same lattice, per area of one interface, and a spacing is between the facing planes of atoms. The potential's step is the electrostatic potential in the vacuum above less that below, and so is positive where the dipole points up. An electron's vacuum level is that much higher below than above. The polarisation is the dipole per area, which is ε₀ times the step. The moved electrons are those that cross the middle of a gap as the layers are put together.", "known_errors": ["Against measurements, r²SCAN+rVV10's mean absolute error, as a share of their mean, is 16% for the steps of BN's and four dichalcogenides' parallel stacks of 2 to 6 layers (chiefly Wang et al., arXiv:2108.07659, and Cao et al., arXiv:2407.20303; 14 values, mostly too low; 18% in changes between like cases, with 13 of 16 the right way; mark met); 0.3% for hexagonal layers' lattice constants, against their bulk crystals' (11 values, mostly too high; 2.2% in changes between like cases, with 53 of 53 the right way; mark met); 1.6% for the distances between layers' middles, against their bulk crystals' (13 values, mostly too high; 3.4% in changes between like cases, with 67 of 67 the right way; mark met). The marks are our own, and were set beforehand.", "r²SCAN+rVV10's steps are 10% off measured ones in bilayers and 20% in thicker stacks, for BN and dichalcogenides. It puts MoS₂'s above those of WS₂, MoSe₂ and WSe₂, where the one study of all four puts it lowest.", "The LDA has no long-range dispersion. Its binding energies in an early sample of bilayers differ from r²SCAN+rVV10's by 34% (144 cases, mostly below, and 50% at worst).", "Band edges and gaps weren't checked against measurements. These methods' gaps, HSE06's included, are usually under a free layer's quasiparticle gap."], "layers": [{"layer": "WS₂", "structure": "trigonal prismatic (H)", "r²SCAN+rVV10": {"own_lattice_constant_A": 3.173, "strain_percent": 0.0, "size_of_its_own_step_V": 0.0}}], "each_layer_against_the_one_below": ["parallel", "antiparallel", "antiparallel", "antiparallel"], "lattice_constant_A": {"r²SCAN+rVV10": 3.173, "rev-vdW-DF2": 3.17, "optB86b-vdW": 3.168, "LDA": 3.131}, "binding_energy_meV_per_A2": {"r²SCAN+rVV10": 22.63, "LDA": 12.53}, "spacings_from_the_bottom_A": {"r²SCAN+rVV10": [3.126, 3.124, 3.125, 3.133], "rev-vdW-DF2": [3.051, 3.055, 3.055, 3.056], "optB86b-vdW": [3.066, 3.074, 3.075, 3.076], "LDA": [2.941, 2.95, 2.952, 2.946]}, "potential's_step_mV": {"r²SCAN+rVV10": -54.4, "rev-vdW-DF2": -61.1, "optB86b-vdW": -57.7, "LDA": -79.1, "HSE06-D3(BJ)": -48.8}, "methods_agree_on_its_sign": "yes", "polarisation_pC_per_m": {"r²SCAN+rVV10": -0.482, "rev-vdW-DF2": -0.541, "optB86b-vdW": -0.511, "LDA": -0.7, "HSE06-D3(BJ)": -0.432}, "rise_of_the_mean_potential_at_the_atoms_from_each_layer_to_the_next_mV": {"r²SCAN+rVV10": [-47.1, -0.3, -0.3, -6.9], "rev-vdW-DF2": [-52.4, -0.7, -0.1, -8.1], "rev-vdW-DF2 with spin–orbit coupling": [-51.9, -0.9, -0.1, -8.1], "optB86b-vdW": [-49.8, -0.8, -0.1, -7.2], "LDA": [-66.3, -1.1, 0.0, -11.8], "HSE06": [-42.2, -0.4, -0.2, -6.2]}, "electrons_moved_up_across_each_gap_1e12_per_cm2": {"r²SCAN+rVV10": [1.66, -0.02, 0.0, 0.07]}, "gap_eV": {"r²SCAN+rVV10": 1.236, "rev-vdW-DF2": 1.062, "rev-vdW-DF2 with spin–orbit coupling": 0.993, "optB86b-vdW": 1.096, "LDA": 0.939, "HSE06": 1.689}, "valence_and_conduction_edges_against_the_vacuum_above_eV": {"r²SCAN+rVV10": [-5.335, -4.099], "rev-vdW-DF2": [-5.374, -4.311], "rev-vdW-DF2 with spin–orbit coupling": [-5.368, -4.375], "optB86b-vdW": [-5.344, -4.248], "LDA": [-5.299, -4.36], "HSE06": [-5.538, -3.848]}, "their_places": {"r²SCAN+rVV10": ["Γ, with 5%, 26%, 38%, 26% and 6% on the layers from the bottom", "0.53 of the way from Γ to K, with 8%, 22%, 34%, 27% and 9% on the layers from the bottom"], "rev-vdW-DF2 with spin–orbit coupling": ["Γ, with 5%, 25%, 38%, 26% and 6% on the layers from the bottom", "0.53 of the way from Γ to K, with 24%, 33%, 17%, 22% and 4% on the layers from the bottom"], "HSE06": ["Γ, with 5%, 26%, 38%, 26% and 6% on the layers from the bottom", "K, with 100%, 0%, 0%, 0% and 0% on the layers from the bottom"]}, "r²SCAN+rVV10_structure": {"cell_A": [[2.7482, -1.5867, 0.0], [2.7482, 1.5867, 0.0], [0.0, 0.0, 43.0]], "fractional_positions": {"S": "0.0000 0.0000 0.1726; 0.0000 0.0000 0.2454; 0.3333 0.3333 0.3181; 0.3333 0.3333 0.3909; 0.6667 0.6667 0.4636; 0.6667 0.6667 0.5364; 0.3333 0.3333 0.6090; 0.3333 0.3333 0.6818; 0.6667 0.6667 0.7547; 0.6667 0.6667 0.8275", "W": "0.3333 0.3333 0.2090; 0.6667 0.6667 0.3545; 0.3333 0.3333 0.5000; 0.6667 0.6667 0.6454; 0.3333 0.3333 0.7911"}}, "run_times": ["r²SCAN+rVV10 relaxation in VASP, 3 runs (3 atoms): 62 to 98 s each on 8 vCPUs (AMD EPYC).", "r²SCAN+rVV10 relaxation in VASP (15 atoms): 741 s on 16 vCPUs (AMD EPYC).", "r²SCAN+rVV10 single point and bands in VASP (15 atoms): 378 s on 32 vCPUs (AMD EPYC).", "rev-vdW-DF2 relaxation in VASP, 3 runs (3 to 15 atoms): 80 to 528 s each on 8 vCPUs (AMD EPYC, Intel Xeon).", "rev-vdW-DF2 single point and bands in VASP (15 atoms): 249 s on 16 vCPUs (AMD EPYC).", "rev-vdW-DF2 single point and bands with spin–orbit coupling in VASP (15 atoms): 851 s on 32 vCPUs (AMD EPYC).", "optB86b-vdW relaxation in VASP, 3 runs (3 to 15 atoms): 68 to 399 s each on 8 vCPUs (AMD EPYC).", "optB86b-vdW single point and bands in VASP (15 atoms): 216 s on 16 vCPUs (AMD EPYC).", "LDA relaxation in VASP, 3 runs (3 to 15 atoms): 35 to 780 s each on 8 vCPUs (AMD EPYC, Intel Xeon).", "LDA single point and bands in VASP (15 atoms): 327 s on 16 vCPUs (AMD EPYC).", "r²SCAN+rVV10 single points with spin in VASP (15 atoms): 1,270 s on 16 vCPUs (Intel Xeon).", "r²SCAN+rVV10 single points of the layers, together and alone, in VASP (15 atoms): 527 s on 16 vCPUs (AMD EPYC).", "HSE06-D3(BJ) single point in VASP (15 atoms): 1,789 s on 32 vCPUs (Intel Xeon)."]}